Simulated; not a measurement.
{"formula": "RbTlAgCl3", "space_group": "P2_1/m", "property": "refractive index and optical absorption", "method": {"name": "r²SCAN+rVV10 by independent particles, moved to HSE06's gap, without excitons, local fields, phonons or spin–orbit coupling", "program": "dft", "known_error": "In our tests on 54 crystals with direct gaps over 1.2 eV, it missed the refractive index measured below the gap by 3% on average, while Abbe numbers were about a quarter too high, and absorption near the edge was often only half the measured."}, "notes": ["If p, d or f levels of Tl form a band edge, spin–orbit coupling mixes them, which can brighten a weak or forbidden transition, though not one that parity forbids.", "The onsets share the error of HSE06's gap. In our tests on 80 compounds of Cu or Ag, HSE06 missed the measured gap by 0.35 eV on average, and was usually too narrow.", "In our tests on five halides of Tl or Pb, HSE06's gap with the coupling was 0.4 to 1.0 eV narrower than the measured one.", "Coordinates of k are in the reciprocal axes of the conventional cell.", "The remaining notes are on the crystal's structure and ground state.", "r²SCAN+rVV10 puts Cu's and Ag's filled d levels too high, so such a compound's gap is typically 1 to 2 eV too narrow, and can close."], "caution": "Some of these results are doubtful; see the notes after them.", "structure": {"cell": {"a": 9.282, "b": 4.316, "c": 9.402, "beta": 92.16}, "sites": [["Rb", "2e", 0.124, 0.25, 0.191], ["Tl", "2e", 0.6464, 0.25, 0.1964], ["Ag", "2e", 0.5694, 0.25, 0.5994], ["Cl", "2e", 0.1296, 0.25, 0.8521], ["Cl", "2e", 0.3021, 0.25, 0.499], ["Cl", "2e", 0.6211, 0.25, 0.8663]], "relaxed_in": "r²SCAN+rVV10", "starting_structure": "a calculated one from the Alexandria database"}, "values": {"refractive_index_at_long_wavelengths": 1.83, "electronic_permittivity": 3.35, "refractive_index_at_589_nm": 1.88, "refractive_index_at_589_nm_by_polarisation": {"at 17° from a": 1.87, "along b": 1.88, "at 15° from c": 1.9}, "birefringence_at_long_wavelengths": 0.022, "birefringence_at_589_nm": 0.032, "abbe_number": 22, "onset_of_direct_absorption_at_1_per_μm_eV": 3.82, "onset_above_band_gap_eV": 0.31, "onset_of_direct_absorption_at_10_per_μm_eV": 4.81, "direct_absorption_at_589_nm_per_μm": 0, "efficiency_of_an_ideal_solar_cell_0.5_μm_thick_by_direct_absorption_percent": 0.3}, "ground_state": {"method": "r²SCAN+rVV10", "program": "dft", "energy_above_hull_meV_per_atom": 56, "magnetic_order": "none"}, "notes_on_the_results": {"notes": ["Every transition is moved up by 0.71 eV, which makes the least direct gap 3.56 eV, as in HSE06. The band gap in HSE06 is 3.51 eV, and without phonons nothing is absorbed between the two.", "The transition across r²SCAN+rVV10's least direct gap, at the zone-boundary point k = (0, 0, 0.5), is forbidden or nearly so: its Kane energy 2|p|²/m is under 0.01 eV. The first transition at that point whose mean Kane energy is 1 eV or more lies 0.49 eV higher.", "The polarisations' onsets lie close together: their spread, from where one reaches 1 per μm to where all do, is 0.05 eV.", "Up to 11 eV, the mean ε₂, smoothed by 0.1 eV, has peaks of 3.9 at 6.9 eV, 4.1 at 7.6 eV and 3.1 at 9.8 eV.", "Spin–orbit coupling, which is left out, narrows the least direct gap by 0.07 eV, and may move the onsets by as much."]}, "run_times": {"this_property": ["HSE06 single point with band energies (12 atoms, 36 k-points, bands at 4 k-points): 14 s on 16 vCPUs (AMD EPYC).", "r²SCAN+rVV10 single point with independent-particle optics (12 atoms, 48 k-points, 128 bands, k·p interpolation between the k-points): 66 s on 4 vCPUs (Intel Xeon).", "r²SCAN+rVV10 single point with independent-particle optics (12 atoms, 48 k-points, 1 k-point for the optics, 28 empty bands): 98 s on 4 vCPUs (Intel Xeon).", "Together these used 15 vCPU-minutes."]}}